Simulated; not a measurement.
{"formula": "ZrTiPdAu", "space_group": "P4mm", "property": "electric field gradients and quadrupole couplings", "method": {"name": "r²SCAN", "program": "our DFT code", "known_error": "These runs use our DFT code's usual PAW data, as the ground state did."}, "notes": ["The gradients are for atoms at rest. Vzz is the tensor's principal value of largest size. A coupling is the size of eQVzz/h, for the isotope's tabulated quadrupole moment Q (Stone, IAEA, INDC(NDS)-0833, 2021).", "Spin–orbit coupling is left out, which can move the gradients at and beside Au. In our tests it moved some heavy elements' by next to nothing, and Bi's in Bi₂Se₃ by over half.", "The gradients are those of the magnetic state, whose order, uneven filling of the orbitals or slight distortion can give a site a gradient or an asymmetry that the structure's symmetry forbids. Where it makes a site's atoms differ, the largest is given. An NQR line leaves out the hyperfine field of that order, which would split it."], "caution": "Some of these results are doubtful; see the notes after them.", "values": {"sites": {"Zr": {"Vzz_1e21_V_per_m2": 1.87, "asymmetry": 0.0, "isotope": "91Zr", "quadrupole_coupling_size_MHz": 7.97, "highest_NQR_line_MHz": 2.39}, "Ti": {"Vzz_1e21_V_per_m2": 1.53, "asymmetry": 0.0, "isotope": "49Ti", "quadrupole_coupling_size_MHz": 9.13, "highest_NQR_line_MHz": 1.96}, "Pd": {"Vzz_1e21_V_per_m2": -8.2, "asymmetry": 0.0, "isotope": "105Pd", "quadrupole_coupling_size_MHz": 131, "highest_NQR_line_MHz": 39.3}, "Au": {"Vzz_1e21_V_per_m2": -21.3, "asymmetry": 0.0, "Vzz_axis": "along c", "isotope": "197Au", "quadrupole_coupling_size_MHz": 281, "highest_NQR_line_MHz": 141}}}, "structure": {"cell": {"a": 3.38, "c": 6.213}, "sites": [["Zr", "1a", 0, 0, 0], ["Ti", "1b", 0.5, 0.5, 0.2975], ["Pd", "1b", 0.5, 0.5, 0.7693], ["Au", "1a", 0, 0, 0.5083]], "relaxed_in": "r²SCAN", "starting_structure": "a calculated one from the Alexandria database"}, "ground_state": {"method": "r²SCAN", "program": "our DFT code", "energy_above_hull_meV_per_atom": 81, "magnetic_order": "antiferromagnetic", "kind_of_order_is_decided_in_this_method": false}, "notes_on_the_results": {"notes": ["By Löwdin's projections in our DFT code, Au's d orbitals hold 9.59 electrons, and dxy + dx²−y² − (dxz + dyz)/2 − dz² is +0.03, with z along the axis of Vzz. These counts move charge from anions to cations, so they compare only between sites with like neighbours, and to about 0.03 electron. A positive imbalance makes Vzz more positive, but uneven p orbitals, which aren't counted, often outweigh it.", "The gradient at Pd is what is left of large parts that cancel. In our repeats of gradients over 0.3 × 10²¹ V/m² that passed our other checks, our DFT code's and VASP's sizes differed by over a quarter at 3 of 36 sites of Pd.", "The gradient at Au is less sure than the known error says. Those of linear gold(I) were 11 to 38% too small, and those of square-planar gold(III) up to 1.9 mm/s off, most of all where the measured one is near zero.", "At Zr, Ti and Pd, a coarser mesh of k-points may change the gradient by up to a quarter, or by 0.04 × 10²¹ V/m² where it is small.", "The remaining notes are on the crystal's structure and ground state.", "The magnetic order is undecided, since the lowest states are too close to rank with confidence. Only some starts reach its moments, and DFT often gives such a metal moments that the real one lacks, so this one's may not be real."]}, "run_times": {"this_property": ["Our DFT code, r²SCAN single point with electric field gradients (8 atoms, 3,087 k-points, spin-polarised): 2.7 min on 16 vCPUs (Intel Xeon).", "Our DFT code, r²SCAN single point with electric field gradients on a coarser k-mesh as a check (8 atoms, 1,600 k-points, spin-polarised): 2.7 min on 4 vCPUs (Intel Xeon).", "Our DFT code, r²SCAN single point (8 atoms, 1,568 k-points, spin-polarised): 60 s on 16 vCPUs (AMD EPYC).", "Together these used 70 vCPU-minutes."]}}